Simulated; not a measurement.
{"formula": "ScFe2RuC", "space_group": "P4/mmm", "property": "Bader charges", "method": {"name": "r²SCAN, with Bader's analysis of the density", "program": "our DFT code", "known_error": "In our tests on over 100 crystals, our DFT code's and VASP's mean charges of an element differed by 0.01 e in the median, and by about 0.3 e at most, in perchlorates, where our DFT code's match a calculation with all the electrons."}, "notes": ["A Bader charge is not an oxidation state: in a salt it's usually smaller, and in an alloy it also counts how the atoms share the space.", "Our own script averages the atoms' charges, and gives any maximum of the density on a bond between two like atoms of a non-metal or metalloid to those atoms.", "Electrons between the atoms, as in an electride, count as an atom's unless the density has a maximum there.", "The remaining notes are on the crystal's structure and ground state.", "r²SCAN puts the magnetic metals Cr, Fe and Co too low in energy beside many of their compounds, so one that has been made can seem unstable, most of all where that element is among its competing phases.", "r²SCAN can give a metal moments that are too large, or that the real one lacks, and can choose the wrong order."], "values": {"mean_charges_e": {"Sc": 1.54, "Fe": 0.15, "Ru": -0.49, "C": -1.36}, "mean_basin_volumes_Å3": {"Sc": 10.0, "Fe": 12.7, "Ru": 17.7, "C": 8.9}}, "structure": {"cell": {"a": 3.914, "c": 4.056}, "sites": [["Sc", "1a", 0, 0, 0], ["Fe", "2e", 0, 0.5, 0.5], ["Ru", "1c", 0.5, 0.5, 0], ["C", "1d", 0.5, 0.5, 0.5]], "relaxed_in": "r²SCAN", "starting_structure": "a calculated one from the Alexandria database"}, "ground_state": {"method": "r²SCAN", "program": "our DFT code", "energy_above_hull_meV_per_atom": 145, "magnetic_order": "antiferromagnetic"}, "run_times": {"this_property": ["Our DFT code, r²SCAN single point with Bader charges (10 atoms, 726 k-points, spin-polarised): 50 s on 4 vCPUs (AMD EPYC)."]}}